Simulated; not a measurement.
{"formula": "Ba2Pd3CuGe4", "space_group": "P-4m2", "property": "optical response and colour of a metal", "method": {"name": "r²SCAN", "program": "dft", "known_error": "In our tests on 21 metals, its reflectance near 633 nm missed the measured one by 4 percentage points in the median, but by 19 to 28 in copper, TiN and AuAl₂, and in an earlier test by 38 in VN."}, "notes": ["The spectrum is that of independent particles, without local fields or spin–orbit coupling. The free electrons' damping isn't calculated, but taken as 0.1 eV. The transitions between bands are smeared by 0.1 eV, and their lifetimes, which would smooth peaks and dips, are left out.", "A reflectance is a flat surface's at normal incidence, and the colour is that of its mirror reflection in daylight. They and ε are means over polarisations. The film is free-standing and has that mean ε, and the sunlight is AM1.5G. The sphere is far smaller than the wavelength, and a value for a range is a mean over photon energy. The dip is the lowest clear local minimum from 390 to 750 nm, and its place is only rough.", "The lowest plasmon is taken as the first energy at which ε₁ rises through zero with an ε₂ under 2, or under 5 if that zero is sharp. The strongest peak of energy loss can lie far higher. Over 8 eV ε₁ often grazes zero, so the plasmon can be many eV wide, and another zero could have counted. Its energy hasn't been tested against measurement."], "values": {"unscreened_plasma_energy_of_free_electrons_eV": 4.37, "least_unscreened_plasma_energy_over_polarisations_eV": 2.75, "polarisation_of_plasmon_and_onset": "across c", "lowest_plasmon_eV": 12.24, "interband_onset_eV": null, "reflectance_percent": {"450 nm": 36, "550 nm": 61, "633 nm": 67, "650 nm": 67}, "permittivity_at_633_nm": {"ε1": -10, "ε2": 12}, "dip_in_reflectance": {"wavelength_nm": 420, "reflectance_percent": 31}, "interband_ε2": {"0.5 eV": 68, "0.75 eV": 46, "1 eV": 28, "1.25 eV": 20, "1.5 eV": 23, "2 eV": 11, "3 eV": 6.1, "5 eV": 6.8}, "plasmonic_quality_−ε1/ε2_at_633_nm": 0.85, "colour_CIELAB": {"L*": 82, "a*": -3, "b*": 22, "C*": 23}, "sunlight_absorbed_by_an_opaque_piece_percent": 37, "daylight_through_a_10_nm_film_percent": 43, "width_of_hyperbolic_range_eV": 0.0, "absorption_of_a_small_sphere_in_water_um2_per_um3": {"400 to 700 nm": 31, "700 to 1350 nm": 5.3}, "mean_interband_ε2_from_800_to_2500_nm": 34}, "structure": {"cell": {"a": 4.493, "c": 10.35}, "sites": [["Ba", "2g", 0, 0.5, 0.2505], ["Pd", "1a", 0, 0, 0], ["Pd", "2g", 0, 0.5, 0.6234], ["Cu", "1b", 0.5, 0.5, 0], ["Ge", "1c", 0.5, 0.5, 0.5], ["Ge", "1d", 0, 0, 0.5], ["Ge", "2g", 0, 0.5, 0.8854]], "relaxed_in": "r²SCAN", "starting_structure": "a calculated one from the Alexandria database"}, "ground_state": {"method": "r²SCAN", "program": "dft", "energy_above_hull_meV_per_atom": 60, "magnetic_order": "none"}, "notes_on_the_results": {"notes": ["The free electrons' plasma energy is 4.37 eV (5.0 across c and 2.8 along c). The plasmon is given for light polarised across c, where the crystal conducts best. That polarisation's ε₁ first rises through zero at 2.87 eV, but with an ε₂ of 6.8 that is too damped to count as a plasmon. The lowest zero that is sharp, or has little loss, is the plasmon at 12.24 eV. By axis, the lowest plasmons are: none under 8 eV (a zero at 2.87 eV is too damped) across c and 2.83 eV (a zero at 1.31 eV is too damped) along c.", "Up to 8 eV, the mean ε₂ of the transitions between bands has a local peak of 7.8 at 4.4 eV. For light polarised across c, the ε₂ of the transitions between bands is already over 1 at 0.3 eV, the lowest energy that is looked at, so no onset is given. A clear window, in which it stays under 1 just above the plasmon, is looked for only where the plasmon lies under 5 eV.", "At 633 nm, depending on the polarisation, it reflects 65% across c and 70% along c, a contrast of 5 points.", "Between 0.5 and 5 eV, a small sphere of it in water absorbs with its most prominent peak at 2.64 eV, where its cross-section for each volume is 52 μm² per μm³ and ε is −2.3 + 3.7i. By 5 eV that cross-section has risen further, to 64. The sphere's plasmon needs ε₁ near −3.5 and a small ε₂.", "From 5.80 eV to 6.11 eV, ε₁ is negative for one polarisation and positive for another, and that is the widest of several such stretches. But to count as hyperbolic it has to be larger in size than ε₂ in both, and no such range is 0.05 eV wide. Within that stretch it comes nearest at 5.96 eV, where ε is 0.20 + 5.2i across c and −0.39 + 5.3i along c."]}, "run_times": {"this_property": ["r²SCAN single point with independent-particle optics (10 atoms, 294 k-points, 147-point k-mesh for the optics, 163 bands, k·p interpolation between the k-points): 1.7 min on 4 vCPUs (AMD EPYC)."]}}